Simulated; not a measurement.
{"material": "amorphous Sc₀.₇Ga₀.₃O₁.₅ on 4H-SiC", "family": "amorphous insulators on GaN and silicon carbide", "design": {"channel": "4H-SiC", "host": "Sc", "guest": "Ga", "share": 0.3, "nitrogen": 0}, "what": "one cell of amorphous Sc₀.₇Ga₀.₃O₁.₅", "formula": "Ga13Sc31O66", "method": "Quenched from the melt with the learned potential PET-MAD, which also gave the vibrations, and relaxed with its cell in r²SCAN (our DFT code). The gap with vibrations is from one snapshot, so its difference from the gap at rest is noisy. A gap is at Γ. It passes over one filled level for every 20 anions, and up to as many empty ones that are spread over fewer than ten atoms. Our DFT code is version 0.2.0, and VASP is version 6.6.1, in our patched build r10. PET-MAD gives forces in two ways, as the gradient of its energy and by a quicker direct prediction, which needn't agree with it. This cell was quenched with the gradient, and the glasses in the method's own check against measurements with the direct forces. The optical permittivity is from r²SCAN in VASP.", "check_against_measurements": {"summary": "Barriers for holes were compared with 18 photoemission values from three groups, mostly of simple oxides on GaN. A change of insulator within one group's values was 0.63 eV off, against 1.03 eV for predicting no change, but among the metal oxides alone it was hardly better than predicting no change. Barriers for electrons failed the same check (1.6 eV off, no better than no change), and oxynitrides, the interface's own dipole and the other properties are unchecked.", "properties": {"barrier for holes": {"bar": "missed, with an error in a change of 0.63 eV, where 0.5 was allowed and predicting no change gives 1.03", "least_change_taken_as_resolved": "0.65 eV"}}, "failed": {"barrier for electrons": "an error in a change of 1.63 eV, against a bar of 0.50 and 1.60 for predicting no change"}}, "known_limit": "Against 12 measured cases on GaN and SiC, ten of this method's conduction edges were within about 0.8 eV, as often high as low. MgO's was about 3 eV too low, and that of an oxide of Al and Ti 1.5 eV too high. So a change in the barrier for electrons between insulators was no better than predicting none.", "caveats": ["By our own rule, a cell is partly crystallised if its cations' strongest Bragg peak is over half a perfect crystal's. Glassy ones have 0.15 to 0.4 of it, and some lie between.", "The hybrid's gaps of these glasses can miss those of real films by about 2 eV either way. Silica's is 9.9 eV against a measured 8.9 (Afanas'ev and Stesmans, 2000), and MgO's barriers on GaN are 2.3 eV for holes and 0.1 for electrons, against a measured 1.2 and 2.8 (Supardan and colleagues, 2019)."], "quench_ps": 15.0, "partly_crystallised": false, "density_g_cm3": 4.111, "optical_permittivity_zz": 4.047, "gap_ev": {"r2scan": 3.975, "hse06": 5.093, "dielectric_dependent_pbe0": 5.814, "dielectric_dependent_pbe0_with_vibrations": 5.478}, "cations": {"Ga": {"anions_around": 4.615, "median_bond_angstrom": 1.889}, "Sc": {"anions_around": 5.903, "median_bond_angstrom": 2.111}}, "largest_force_left_ev_angstrom": 0.053, "structure_from_learned_potential": {"lattice_angstrom": [[11.075, 0.0, 0.0], [0.0, 11.075, 0.0], [0.0, 0.0, 11.075]], "sites_fractional": [["Ga", 0.2166, 0.2501, 0.4276], ["O", 0.8414, 0.8402, 0.5985], ["O", 0.3877, 0.9603, 0.5159], ["Sc", 0.1618, 0.7899, 0.9224], ["O", 0.4701, 0.9671, 0.1277], ["Sc", 0.7776, 0.012, 0.6327], ["O", 0.224, 0.9955, 0.1376], ["O", 0.3519, 0.2425, 0.5165], ["Sc", 0.9004, 0.8484, 0.4205], ["O", 0.1051, 0.6418, 0.827], ["O", 0.7862, 0.5278, 0.9457], ["O", 0.6324, 0.0065, 0.521], ["O", 0.1728, 0.1034, 0.3572], ["Sc", 0.8377, 0.4143, 0.0808], ["O", 0.0621, 0.879, 0.5099], ["Sc", 0.3443, 0.9931, 0.7085], ["Sc", 0.4214, 0.3491, 0.9882], ["Sc", 0.2567, 0.6168, 0.7209], ["Sc", 0.6529, 0.3922, 0.3069], ["O", 0.5367, 0.3855, 0.6315], ["Sc", 0.6554, 0.6401, 0.0328], ["O", 0.7197, 0.9142, 0.7786], ["O", 0.867, 0.3684, 0.6506], ["Sc", 0.587, 0.4995, 0.8032], ["O", 0.3561, 0.657, 0.4698], ["Sc", 0.4675, 0.7682, 0.7949], ["O", 0.7199, 0.1848, 0.7121], ["Ga", 0.9416, 0.1522, 0.0305], ["O", 0.0967, 0.609, 0.3033], ["Sc", 0.3733, 0.3219, 0.681], ["O", 0.3272, 0.7103, 0.905], ["O", 0.739, 0.8185, 0.2865], ["Sc", 0.8911, 0.2413, 0.7813], ["Sc", 0.7288, 0.7336, 0.7093], ["Sc", 0.5207, 0.563, 0.5484], ["O", 0.4776, 0.8505, 0.3197], ["Ga", 0.7375, 0.6507, 0.3292], ["Ga", 0.1138, 0.1033, 0.1999], ["O", 0.5635, 0.7595, 0.6334], ["O", 0.3426, 0.5715, 0.2325], ["O", 0.4345, 0.5705, 0.7264], ["O", 0.2423, 0.8288, 0.3292], ["Ga", 0.8578, 0.5371, 0.5522], ["O", 0.2695, 0.4496, 0.0426], ["O", 0.9423, 0.0869, 0.6848], ["Sc", 0.1436, 0.3207, 0.9409], ["Ga", 0.3902, 0.4122, 0.278], ["O", 0.1694, 0.6996, 0.0888], ["O", 0.687, 0.5538, 0.65], ["O", 0.4515, 0.1222, 0.3119], ["Ga", 0.0653, 0.3838, 0.628], ["Ga", 0.7152, 0.9626, 0.9332], ["O", 0.2291, 0.3845, 0.3263], ["Sc", 0.9563, 0.5392, 0.859], ["O", 0.016, 0.4899, 0.5116], ["O", 0.011, 0.4708, 0.0392], ["Ga", 0.5831, 0.1719, 0.8134], ["O", 0.2938, 0.3114, 0.8473], ["O", 0.8596, 0.6684, 0.439], ["O", 0.5029, 0.3379, 0.1758], ["O", 0.3119, 0.8036, 0.6892], ["Sc", 0.3427, 0.9783, 0.2825], ["Sc", 0.7012, 0.3351, 0.5785], ["O", 0.4001, 0.1761, 0.0318], ["O", 0.1786, 0.0443, 0.6578], ["O", 0.5105, 0.5245, 0.9842], ["Sc", 0.5411, 0.1424, 0.1476], ["O", 0.9795, 0.8432, 0.2451], ["Sc", 0.3724, 0.6196, 0.0533], ["Ga", 0.5921, 0.864, 0.1881], ["O", 0.2205, 0.9659, 0.881], ["O", 0.7501, 0.4563, 0.4436], ["O", 0.2312, 0.4479, 0.6237], ["O", 0.8493, 0.2751, 0.962], ["O", 0.0432, 0.1611, 0.8851], ["Sc", 0.1782, 0.5481, 0.454], ["O", 0.4976, 0.4502, 0.3952], ["Ga", 0.079, 0.024, 0.7949], ["Ga", 0.4394, 0.6818, 0.3175], ["O", 0.4598, 0.1444, 0.7002], ["Sc", 0.844, 0.9245, 0.1568], ["O", 0.7759, 0.2951, 0.2112], ["Sc", 0.7903, 0.1451, 0.3185], ["O", 0.0843, 0.2499, 0.5303], ["O", 0.025, 0.8652, 0.8119], ["O", 0.0915, 0.2357, 0.1008], ["O", 0.942, 0.088, 0.1975], ["Sc", 0.0475, 0.0682, 0.5292], ["O", 0.5506, 0.3286, 0.8618], ["O", 0.8785, 0.0393, 0.4454], ["Sc", 0.1435, 0.5127, 0.1589], ["O", 0.6598, 0.2336, 0.4271], ["O", 0.695, 0.0382, 0.2112], ["O", 0.5893, 0.6693, 0.4066], ["O", 0.4533, 0.938, 0.849], ["Sc", 0.4977, 0.1336, 0.4862], ["O", 0.6246, 0.6867, 0.857], ["O", 0.0385, 0.3858, 0.7973], ["Ga", 0.1226, 0.7634, 0.2387], ["O", 0.8952, 0.6287, 0.706], ["O", 0.8713, 0.0012, 0.991], ["Sc", 0.2477, 0.8191, 0.5132], ["O", 0.5177, 0.7072, 0.1447], ["O", 0.7035, 0.8364, 0.0507], ["O", 0.1483, 0.6768, 0.5823], ["Sc", 0.0081, 0.768, 0.6647], ["O", 0.6241, 0.0988, 0.9578], ["Sc", 0.3554, 0.01, 0.9933], ["Sc", 0.5475, 0.858, 0.4879], ["O", 0.7293, 0.5467, 0.1951]]}, "structure_after_r2scan": {"lattice_angstrom": [[10.978, 0.019, 0.086], [0.019, 11.203, -0.019], [0.086, -0.019, 11.023]], "sites_fractional": [["Ga", 0.216, 0.2511, 0.4282], ["O", 0.8423, 0.8406, 0.5975], ["O", 0.3898, 0.9583, 0.517], ["Sc", 0.1644, 0.7906, 0.9199], ["O", 0.4707, 0.9686, 0.1264], ["Sc", 0.7776, 0.0115, 0.6325], ["O", 0.225, 0.9977, 0.1381], ["O", 0.3507, 0.2385, 0.5177], ["Sc", 0.9012, 0.848, 0.4193], ["O", 0.1053, 0.6424, 0.8288], ["O", 0.7823, 0.5242, 0.9428], ["O", 0.6345, 0.0056, 0.5183], ["O", 0.1731, 0.105, 0.3579], ["Sc", 0.8323, 0.4114, 0.0786], ["O", 0.0643, 0.878, 0.508], ["Sc", 0.3448, 0.9913, 0.7088], ["Sc", 0.4225, 0.3504, 0.991], ["Sc", 0.2565, 0.6154, 0.7195], ["Sc", 0.6521, 0.3906, 0.3101], ["O", 0.5384, 0.3869, 0.6363], ["Sc", 0.6543, 0.6402, 0.0314], ["O", 0.7191, 0.9132, 0.7779], ["O", 0.8666, 0.3663, 0.6537], ["Sc", 0.5887, 0.4993, 0.8038], ["O", 0.3568, 0.658, 0.4719], ["Sc", 0.4673, 0.768, 0.7939], ["O", 0.72, 0.1823, 0.7122], ["Ga", 0.9425, 0.1523, 0.0303], ["O", 0.0965, 0.6125, 0.3057], ["Sc", 0.3721, 0.3206, 0.6799], ["O", 0.3288, 0.7092, 0.9055], ["O", 0.7402, 0.8183, 0.2844], ["Sc", 0.8912, 0.2387, 0.7813], ["Sc", 0.7295, 0.7348, 0.7082], ["Sc", 0.5213, 0.5635, 0.5479], ["O", 0.4803, 0.8525, 0.3193], ["Ga", 0.7382, 0.6527, 0.3247], ["Ga", 0.114, 0.1056, 0.2003], ["O", 0.5647, 0.7597, 0.6311], ["O", 0.3424, 0.5718, 0.2352], ["O", 0.4363, 0.5741, 0.726], ["O", 0.2488, 0.8244, 0.3262], ["Ga", 0.8532, 0.5391, 0.5515], ["O", 0.2676, 0.4506, 0.046], ["O", 0.9422, 0.0839, 0.6857], ["Sc", 0.1422, 0.3235, 0.9419], ["Ga", 0.389, 0.4152, 0.2798], ["O", 0.1693, 0.6985, 0.0878], ["O", 0.6884, 0.5571, 0.6475], ["O", 0.4515, 0.1204, 0.3115], ["Ga", 0.061, 0.3844, 0.6273], ["Ga", 0.715, 0.9632, 0.9321], ["O", 0.2276, 0.3859, 0.3301], ["Sc", 0.9558, 0.5394, 0.8582], ["O", 0.0135, 0.4913, 0.5126], ["O", 0.0068, 0.4708, 0.0401], ["Ga", 0.5817, 0.1732, 0.816], ["O", 0.296, 0.3176, 0.8489], ["O", 0.8564, 0.6691, 0.4387], ["O", 0.5014, 0.338, 0.1776], ["O", 0.3087, 0.8031, 0.6914], ["Sc", 0.3434, 0.9783, 0.2812], ["Sc", 0.7021, 0.3306, 0.5794], ["O", 0.4012, 0.1779, 0.0314], ["O", 0.179, 0.0414, 0.6568], ["O", 0.5103, 0.5251, 0.9848], ["Sc", 0.5424, 0.1438, 0.1464], ["O", 0.9825, 0.8454, 0.2429], ["Sc", 0.3702, 0.6192, 0.0537], ["Ga", 0.5927, 0.8652, 0.1856], ["O", 0.2211, 0.9672, 0.8814], ["O", 0.7513, 0.4509, 0.4453], ["O", 0.2308, 0.448, 0.6222], ["O", 0.8497, 0.2734, 0.9618], ["O", 0.0453, 0.1621, 0.8835], ["Sc", 0.1782, 0.5481, 0.454], ["O", 0.495, 0.4476, 0.3997], ["Ga", 0.0784, 0.0229, 0.796], ["Ga", 0.4369, 0.6861, 0.3165], ["O", 0.4579, 0.146, 0.7039], ["Sc", 0.8456, 0.9252, 0.1545], ["O", 0.7712, 0.2911, 0.2099], ["Sc", 0.7893, 0.1423, 0.3187], ["O", 0.0826, 0.2493, 0.5331], ["O", 0.026, 0.8652, 0.8123], ["O", 0.0907, 0.2365, 0.1016], ["O", 0.9417, 0.0876, 0.1972], ["Sc", 0.0501, 0.0665, 0.5281], ["O", 0.5582, 0.329, 0.8674], ["O", 0.8799, 0.0372, 0.445], ["Sc", 0.1386, 0.5157, 0.1589], ["O", 0.6583, 0.2321, 0.4285], ["O", 0.6949, 0.0362, 0.2115], ["O", 0.5882, 0.6675, 0.4028], ["O", 0.4548, 0.9369, 0.8475], ["Sc", 0.4973, 0.1296, 0.4849], ["O", 0.6249, 0.6867, 0.8568], ["O", 0.0389, 0.3873, 0.7982], ["Ga", 0.125, 0.7636, 0.2389], ["O", 0.8952, 0.6308, 0.7074], ["O", 0.8711, 0.0042, 0.9891], ["Sc", 0.249, 0.8173, 0.5139], ["O", 0.5148, 0.7101, 0.142], ["O", 0.7057, 0.8375, 0.0485], ["O", 0.1478, 0.6764, 0.582], ["Sc", 0.0082, 0.7689, 0.6645], ["O", 0.6233, 0.0981, 0.9587], ["Sc", 0.3573, 0.013, 0.9926], ["Sc", 0.5513, 0.8574, 0.4862], ["O", 0.7279, 0.5449, 0.1947]]}, "run_times": ["r²SCAN and HSE06 on the channel's crystal in our DFT code (8 atoms): 8 s on 16 vCPUs (Intel Xeon).", "melt and quench of the insulator on the channel with PET-MAD, 10 runs (280 atoms): 1,276 to 1,896 s each on 16 vCPUs (AMD EPYC).", "r²SCAN relaxation of the stack in our DFT code, 10 runs (376 atoms): 144 to 460 s each on 16 vCPUs (Intel Xeon).", "melt, quench and vibrations of the glass with PET-MAD, on its energy's gradient, 6 runs (110 atoms): 4,168 to 4,472 s each on 4 vCPUs (AMD EPYC).", "r²SCAN relaxation of the glass in our DFT code, 6 runs (110 atoms): 102 to 1,292 s each on 16 vCPUs (AMD EPYC, Intel Xeon).", "levels of the glass in our DFT code, once with HSE06 and twice with dielectric-dependent PBE0, 6 runs (110 atoms): 238 to 646 s each on 16 vCPUs (AMD EPYC, Intel Xeon)."]}